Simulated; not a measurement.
{"defect": "a vacancy of O", "place": "2.1 Å from the electrode's outer plane at interface 2", "stack": "monoclinic HfO₂(001) between TaC(001) electrodes", "series": ["A vacancy of O (3-fold in the interior), in a stack of monoclinic HfO₂(001) between TaC(001) electrodes, by its depth", "A vacancy of O at the interface, for monoclinic HfO₂ between electrodes, by the electrode", "A vacancy of O (4-fold in the interior), in a stack of monoclinic HfO₂(001) between TaC(001) electrodes, by its depth"], "model": "The clean cell has 310 atoms and an area of 132 Å², with sides of 11.5 and 11.6 Å. It repeats the electrode and the oxide with no vacuum, so it's a shorted capacitor with two interfaces, whose outer planes of metal are 19.3 Å apart. The electrode is 5 atomic planes of rock-salt TaC(001). It's strained by +1.8% and +0.5% in the plane, to fit the oxide, which has r²SCAN's lattice. The oxide has its exact formula, with no further oxygen for the electrode. From interface 1 to 2, its planes of 10 cations have 13, 17, 20, 20, 20, 18 and 12 O atoms before, between and after them. The electrode has drawn O outwards, so that the oxide's outer layers are rebuilt and have O vacancies of their own. The learned potential PET-MAD annealed its faces from 2200 K, with springs that kept the electrode whole and the layers from mixing. r²SCAN took the lowest of 2 such stacks, tried 14 local disturbances on it (none of the last round lowered it by over 0.06 eV), and relaxed its atoms and period. It is one model, and a real interface has many structures. ", "method": "Plane-wave PAW DFT, with waves that fade out about a cutoff of 510 eV and end at 561, a shifted 2×2×1 k-mesh and 0.2 eV of Gaussian smearing, extrapolated to none. The meta-GGA r²SCAN relaxed all the atoms. The screened hybrid HSE06, the meta-GGA LAK and the GGA PBEsol are single points on its structures. Each functional's last run had a search for lower electronic states, and a free spin unless a note says otherwise. A hybrid gives the oxide the widest gap of these, and is the least suited to the metal. The learned potential PET-MAD relaxed 9 starts at this site. r²SCAN relaxed 3 of the resulting forms. Before r²SCAN's lowest form was chosen, another learned potential relaxed 64 distortions of the best so far, and r²SCAN relaxed 3 of the new forms that it gave. The lattice is the clean stack's. Every formation energy includes r²SCAN's step to a 4×4×1 mesh, which is −0.01 eV. The oxide's band edges are its bulk's in the same functional, lined up by the potential at its inner atoms. The cell is neutral, so any charge on the defect comes from the electrodes, whose Fermi level sets it. Every value is for this cell's 7.5 × 10¹³ defects per cm², with no correction to a lone defect. Inside the oxide that density favours smaller charges, lowers a positive defect's levels and raises a negative one's. No value has vibrations or temperature.", "known_errors": "Against 10 measured barriers for electrons, in stacks with stoichiometric interfaces, HSE06 was 1.34 eV off on average (42% of their size), mostly too low. That failed our check, as it did no better between like cases than predicting no change. Against 8 measured barriers for electrons, in stacks with oxidised interfaces, HSE06 was 0.80 eV off on average (25% of their size), mostly too low. That failed our check, as it did no better between like cases than predicting no change. A defect's shift of the barrier had the measured sign in 9 of 9 cases in HSE06, as a median over sites, though 7 of those medians were under 0.1 eV. No formation energy or size of a shift was checked. Where this model's barriers differ from a real gate's, a defect inside the oxide can take another charge there, and its energy differs by about its charge times that. In r²SCAN, doubling the cell's area (at one k-point) lowered the formation energies of charged defects inside the oxide by 0.07 to 0.21 eV in HfO₂ (four cases, averaging 3.5% of their mean size) and by 0.4 to 0.5 eV in SiO₂ (three, 23%). It moved two in amorphous Al₂O₃ by −0.1 and +0.7 eV, the second of which had rebuilt the small cell's glass, and two at an interface by up to 0.06 eV. A harder search, from other random starts, agreed within 0.02 eV in 22 of 23 sampled cases, and lowered one O vacancy in a glass by 1.4 eV (23%). Both used only PET-MAD. Further starts from another learned potential lowered 5 of 50 cases by over 0.1 eV, by a median of 0.4 eV (19%) and up to 4.8, and the method says whether this case had those. No search annealed, so a lower form can still be missed, above all in a glass.", "notes": ["In r²SCAN C4 has left its site, in the electrode's outer plane at interface 2, for a place 3.9 Å away and 1.5 Å from the electrode's outer plane at interface 2. So the values are of the defect together with that rearrangement.", "The barrier's shift is this form's, and not the defect's in general. In r²SCAN another form, in which no atom has left its site, is 0.97 eV higher, and at this cell's density shifts it by −0.04 eV instead of +0.06."], "conventions": "A formation energy exchanges atoms with O₂ molecules. Edges and peaks count from the Fermi level, and the near atoms' places from the defect, with z rising through the oxide from interface 1 to 2. The barrier runs from the Fermi level to the oxide's conduction edge. The bands' shift fades towards a far electrode because the two are shorted. The barrier's shift follows that of the bands back to the nearer interface, and a positive one raises the electrode's effective work function. A peak is one in the density of Kohn–Sham states on the oxide's atoms near the defect, between −5 and +2.8 eV, and isn't a charge transition level. An orbital of both spins that lay wholly on those atoms would count as two states. The energy of moving this site's O atom elsewhere is the vacancy's formation energy plus that of the O in its new place, in a separate cell with r²SCAN's structure, so the two don't interact. A negative scavenging energy means that the electrode's interior would take it. An O that is added at the interface often takes another's site and pushes that one along it or into the oxide, so its energy depends on this model's structure.", "the_site_in_the_clean_stack_in_r²SCAN": [{"atom": "O310", "bonds_angstrom": ["Hf 2.06", "Ta 2.11", "Hf 2.13"], "bader_charge": -1.35}], "formation_energy_eV": {"HSE06": 4.43, "LAK": 4.94, "r²SCAN": 4.84, "PBEsol": 4.38}, "scavenging_energies_eV": {"between the electrode's inner atoms": {"HSE06": 5.91, "LAK": 6.62, "r²SCAN": 6.06, "PBEsol": 5.45}, "in a vacancy of C that the electrode already has": {"HSE06": 2.13, "LAK": 2.28, "r²SCAN": 2.02, "PBEsol": 1.75}}, "moving_its_O_to_the_nearer_interface_eV": {"HSE06": -0.22, "LAK": -0.04, "r²SCAN": -0.04, "PBEsol": -0.19}, "shift_of_that_barrier_eV": {"HSE06": 0.05, "LAK": 0.05, "r²SCAN": 0.06, "PBEsol": 0.07}, "agreement_of_the_functionals": {"formation_energy": "the same sign in all, with a spread of 0.56 eV, or 12% of its mean size", "shift_of_the_barrier": "the same sign in all, with a spread of 0.02 eV"}, "relaxed_structure": {"r²SCAN": {"bonds_angstrom": {"Hf300": {"O309": 1.91, "O290": 2.01, "O285": 2.12, "O280": 2.32, "C23": 2.58}, "Ta15": {"C11": 2.08, "C33": 2.2, "C23": 2.23, "C10": 2.31}, "Hf295": {"O304": 1.98, "O289": 2.08, "O285": 2.09, "O276": 2.21, "O274": 2.26, "C4": 2.3}}, "distances_across_the_vacancy_angstrom": {"Hf300–Hf295": {"now": 3.51, "clean": 3.33}, "Hf300–Ta15": {"now": 3.41, "clean": 3.55}, "Ta15–Hf295": {"now": 3.69, "clean": 3.88}}, "new_bonds_between_host_atoms_angstrom": {"C4–C10": 1.45, "C4–Ta22": 2.32, "C4–Hf295": 2.3, "C4–Hf296": 2.21, "C23–Hf300": 2.58}, "broken_bonds_angstrom": {"C4–Ta6": 6.05, "C4–Ta14": 3.37, "C4–Ta24": 5.5, "C4–Ta36": 5.15}, "largest_move_of_a_host_atom_angstrom": {"within 5 Å": 3.92, "beyond": 0.24}, "near_atoms_angstrom": {"O285": [0.03, 0.22, -1.93], "Hf295": [0.8, -1.51, -1.05], "Hf300": [0.11, 1.91, -0.66], "Ta15": [-0.6, -0.04, 2.04], "C4": [-2.04, 0.58], "O304": [2.41, -1.22, 0.05], "C10": [0.08, -2.23, 1.77], "C23": [-0.75, 2.16, 1.75], "O309": [1.79, 2.42, 0.09], "O286": [-2.66, -0.88, -1.54], "C11": [-2.65, -0.41, 2.05], "O276": [-0.72, -2.32, -2.45], "Hf296": [-2.24, -2.7, -0.88], "Ta14": [2.27, -1.93, 2.11], "O280": [1.49, 2.22, -2.51], "O274": [2.09, -1.12, -2.86], "O301": [-3.14, 2.05, -0.09], "O290": [-0.2, 3.71, -1.49], "O289": [1.83, -3.23, -1.59], "C33": [-0.38, 0.0, 4.23]}}}, "other_minima_without_the_electronic_search": {"r²SCAN": [{"eV_higher": 0.63}, {"eV_higher": 0.97}, {"eV_higher": 1.33}]}, "electrons": {"HSE06": {"oxide_edges_nearest_the_defect_in_the_clean_stack_eV": {"valence": -4.69}, "those_edges_as_the_layer_of_defects_shifts_them_eV": {"valence": -4.66, "conduction": 1.02}, "peaks_that_it_adds_in_that_gap": [{"eV": 0.75, "state": "empty", "states_on_the_near_atoms": 0.4, "mostly_on": ["Hf300", "Hf296", "Hf295", "O304"]}], "bader_electrons_gained_by_the_electrode": 1.35, "bader_charges": {"Hf300": 2.48, "Ta15": 1.49, "Hf295": 2.58}, "their_changes_from_the_clean_stack": {"Hf300": -0.21, "Ta15": -0.71, "Hf295": -0.13}, "spin_on_the_near_atoms_muB": 0.0, "shift_of_the_oxide's_bands_eV_by_distance_from_that_interface": {"5 Å": 0.03, "7 Å": 0.04, "10 Å": 0.03, "12 Å": 0.03, "15 Å": 0.02}}, "LAK": {"oxide_edges_nearest_the_defect_in_the_clean_stack_eV": {"valence": -4.06}, "those_edges_as_the_layer_of_defects_shifts_them_eV": {"valence": -4.03, "conduction": 0.77}, "peaks_that_it_adds_in_that_gap": "none found", "bader_electrons_gained_by_the_electrode": 1.41, "bader_charges": {"Hf300": 2.48, "Ta15": 1.61, "Hf295": 2.6}, "their_changes_from_the_clean_stack": {"Hf300": -0.2, "Ta15": -0.72, "Hf295": -0.11}, "spin_on_the_near_atoms_muB": 0.0, "shift_of_the_oxide's_bands_eV_by_distance_from_that_interface": {"5 Å": 0.03, "7 Å": 0.04, "10 Å": 0.04, "12 Å": 0.03, "15 Å": 0.02}}, "r²SCAN": {"oxide_edges_nearest_the_defect_in_the_clean_stack_eV": {"valence": -3.91}, "those_edges_as_the_layer_of_defects_shifts_them_eV": {"valence": -3.87, "conduction": 0.72}, "peaks_that_it_adds_in_that_gap": "none found", "bader_electrons_gained_by_the_electrode": 1.31, "bader_charges": {"Hf300": 2.43, "Ta15": 1.48, "Hf295": 2.54}, "their_changes_from_the_clean_stack": {"Hf300": -0.21, "Ta15": -0.69, "Hf295": -0.12}, "spin_on_the_near_atoms_muB": 0.0, "shift_of_the_oxide's_bands_eV_by_distance_from_that_interface": {"5 Å": 0.04, "7 Å": 0.04, "10 Å": 0.04, "12 Å": 0.04, "15 Å": 0.02}}, "PBEsol": {"oxide_edges_nearest_the_defect_in_the_clean_stack_eV": {"valence": -3.45}, "those_edges_as_the_layer_of_defects_shifts_them_eV": {"valence": -3.4, "conduction": 0.57}, "peaks_that_it_adds_in_that_gap": "none found", "bader_electrons_gained_by_the_electrode": 1.2, "bader_charges": {"Hf300": 2.32, "Ta15": 1.38, "Hf295": 2.42}, "their_changes_from_the_clean_stack": {"Hf300": -0.21, "Ta15": -0.64, "Hf295": -0.13}, "spin_on_the_near_atoms_muB": 0.0, "shift_of_the_oxide's_bands_eV_by_distance_from_that_interface": {"5 Å": 0.05, "7 Å": 0.05, "10 Å": 0.04, "12 Å": 0.04, "15 Å": 0.03}}}, "run_times": ["search of the defect's forms with the learned potential PET-MAD, 5 runs (309 to 311 atoms): 170 to 635 s each on 16 vCPUs (AMD EPYC).", "relaxation with r²SCAN, 21 runs (309 to 311 atoms): 148 to 1,023 s each on 32 vCPUs (AMD EPYC, Intel Xeon).", "single point with r²SCAN, 12 runs (309 to 311 atoms): 501 to 2,262 s each on 32 vCPUs (AMD EPYC, Intel Xeon).", "relaxations with a learned potential, and not DFT, 5 runs (309 to 311 atoms): 8 to 14 s each on one shared H100.", "single point with HSE06, 6 runs (309 to 311 atoms): 294 to 329 s each on one H200.", "single point with LAK, 6 runs (309 to 311 atoms): 1,358 to 2,409 s each on 32 vCPUs (AMD EPYC, Intel Xeon).", "single point with PBEsol, 6 runs (309 to 311 atoms): 833 to 1,355 s each on 32 vCPUs (AMD EPYC, Intel Xeon).", "survey of an interstitial's places with the learned potential PET-MAD, 2 runs (311 atoms): 122 to 357 s each on 16 vCPUs (AMD EPYC)."]}